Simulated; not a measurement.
{"material": "amorphous SiO₂/largely crystalline HfO₂ with an oxide layer of 50% Be and 50% Ce", "family": "dipole layers between amorphous silica and largely crystalline hafnia", "design": {"dopant": "Be", "codopant": "Ce", "share": 50}, "added_cations_1e14_per_cm2": {"Be": 3.63, "Ce": 3.63}, "method": "Learned potentials made this structure. NEP89 quenched the two films, and PET-MAD relaxed them, and then, with every mass set to 25 u, melted the middle of the stack at 5000 K, held it at 3200 K for 4.5 ps, cooled it to 1400 K in 9 ps and then to 100 K, and relaxed it. r²SCAN at 500 eV (PAW, Γ point, dipole correction) then relaxed it for up to 12 steps, towards 0.12 eV/Å. Atoms tagged 0 stayed where the potentials put them, and those tagged 2 moved as one body. The undoped stacks' and crystalline oxides' values were calculated beforehand in the DFT code, with the same PAW files. A threshold shift is the vacuum step of a blank, which is the same stack with a layer of HfO₂, less this stack's.", "check_against_measurements": "This method missed its check: for six elements, differences between mean shifts were 0.32 V off, where 0.25 was allowed and predicting no change gives 0.44. That supports a large change's direction, and not its size. The other quantities are unchecked. No measured shift was compared for Be. No measured shift was compared for Ce.", "limits": "There is no silicon channel, gate metal or fixed charge, and the layer was put at the interface by hand. The potentials have no explicit long-range electrostatics. PET-MAD's energies favour large dipoles more than r²SCAN's do, so it probably exaggerates differences between layers. The slab's free faces can set its gap. The melt's height is fixed by an assumed volume for each oxide, which the added thickness mostly repeats.", "note": "This is one small glass. Its step scatters from glass to glass by 0.6 to 1.2 V, depending on the layer, so only the mean of many is a prediction. A state's shares are as the DFT code divides it among the atoms, and another division would give other shares.", "zero_of_the_shifts": "The blank only adds HfO₂ to HfO₂, which should shift nothing, yet its vacuum step lies 0.26 ± 0.05 V from that of the stack with no layer, for an unknown cause. So the zero of these shifts is unsure by about that much, and those from the blank were mostly more negative than the measured ones.", "threshold_shift_of_all_cells_V": {"mean": -0.338, "standard_error": 0.061, "cells": 125, "mean_from_the_stack_with_no_layer": -0.088}, "r2SCAN": {"vacuum_step_hafnia_less_silica_eV": -1.551, "slab_gap_eV": 1.106, "highest_filled_state_shares": {"O": 0.95, "Si": 0.0, "Hf": 0.05, "Ce": 0.0, "Be": 0.0}, "lowest_empty_state_shares": {"O": 0.04, "Si": 0.0, "Hf": 0.0, "Ce": 0.96, "Be": 0.0}, "threshold_shift_V": -0.393, "largest_force_left_eV_per_angstrom": 0.102, "dopants": {"Be": {"effective_coordination_number": 3.42, "oxygen_bond_angstrom": 1.582, "share_of_its_oxygens_on_Si": 0.36, "share_of_its_oxygens_on_Hf": 0.79}, "Ce": {"effective_coordination_number": 5.03, "oxygen_bond_angstrom": 2.252, "share_of_its_oxygens_on_Si": 0.4, "share_of_its_oxygens_on_Hf": 0.7}}, "Si_O_Si_bridges": 41, "oxygens_on_one_Si": 14, "O_O_bonds": 0}, "structure_from_the_learned_potentials": {"cell_angstrom": [10.5, 10.5, 29.0], "elements": "O O O O O Si Si O Si Si Si Si O O O O O O Si O O O Si O Si Si O Si Si O O O O O O Si O O O O Si O O O O Si Si Si O O O Si Si Si O O O O O O O Si O O O Si O O Si Si O O Hf Hf O Hf Hf O Hf O O O O O Hf O O O O Hf O O Hf Hf Hf Hf Hf O Hf O O Hf Hf O O O O O O O O Hf O O Hf O Hf O O O O O Hf O O Hf O O O O O Hf O O O O Hf O Hf O O O Hf O O Ce Ce Be Be Ce O O O O Be O O O O Ce O O Be O", "tags": "11100010101011010011110001001100010111001110101101010011110111000111000021212112221112111112212111112221211122222222222121111112212221112112122211111111111111111111", "positions_angstrom": [[7.304, 0.421, 10.189], [0.87, 8.083, 9.266], [7.544, 5.277, 11.886], [3.056, 2.138, 5.502], [9.836, 2.84, 7.795], [6.588, 8.017, 8.752], [7.787, 6.676, 11.102], [6.633, 6.939, 7.548], [2.5, 8.218, 9.379], [5.746, 5.693, 7.06], [2.724, 4.274, 12.714], [9.728, 3.36, 6.241], [9.612, 9.936, 10.71], [8.865, 1.803, 19.436], [7.892, 8.933, 8.597], [8.966, 7.069, 19.734], [4.562, 0.267, 6.67], [6.863, 2.815, 7.735], [0.885, 9.107, 14.155], [8.078, 7.605, 12.403], [10.09, 9.707, 13.361], [6.555, 7.281, 10.2], [1.737, 2.535, 6.336], [1.404, 1.349, 7.412], [3.181, 6.99, 6.915], [0.127, 6.728, 9.832], [0.522, 5.616, 8.744], [4.098, 9.515, 7.536], [7.036, 0.59, 11.821], [1.687, 8.102, 13.195], [2.936, 9.624, 8.688], [5.341, 8.984, 8.425], [10.031, 4.957, 6.366], [6.606, 9.786, 12.619], [1.696, 6.51, 6.514], [1.612, 2.045, 11.146], [2.914, 8.014, 10.929], [0.371, 4.662, 17.998], [3.284, 7.019, 8.55], [5.412, 4.876, 8.421], [6.955, 8.902, 16.065], [0.744, 1.862, 9.802], [4.012, 8.358, 14.984], [1.871, 3.975, 7.104], [1.681, 3.592, 11.646], [6.883, 3.196, 6.14], [8.773, 3.037, 16.164], [9.863, 0.239, 12.132], [3.531, 8.483, 6.413], [2.216, 3.926, 14.211], [0.426, 2.668, 5.38], [2.078, 7.12, 12.008], [5.512, 3.273, 8.535], [0.095, 1.511, 8.368], [9.04, 6.718, 10.048], [10.044, 5.829, 13.916], [0.8, 6.461, 11.272], [0.726, 1.146, 12.18], [6.562, 4.777, 6.011], [3.028, 3.55, 16.965], [8.878, 1.452, 16.479], [8.556, 10.154, 9.446], [9.449, 0.382, 8.27], [4.343, 6.039, 6.335], [8.344, 2.953, 5.532], [4.605, 2.416, 11.418], [5.321, 2.898, 10.063], [2.912, 5.869, 12.582], [0.892, 5.282, 7.206], [4.426, 1.811, 6.293], [4.299, 2.592, 7.716], [5.72, 2.302, 5.445], [7.276, 1.787, 23.19], [2.076, 0.096, 18.35], [2.023, 0.644, 23.609], [0.208, 8.108, 19.461], [3.776, 1.794, 23.19], [5.657, 1.694, 20.028], [9.103, 0.279, 18.12], [2.02, 5.897, 23.617], [0.273, 3.047, 21.611], [9.023, 8.337, 23.559], [8.798, 5.878, 16.119], [8.96, 4.327, 19.95], [3.724, 7.864, 19.576], [5.528, 0.643, 23.613], [1.931, 6.82, 19.427], [5.329, 9.403, 19.959], [1.939, 9.38, 19.986], [7.107, 3.008, 19.392], [0.295, 9.53, 17.791], [0.271, 5.572, 21.803], [3.771, 7.047, 23.187], [3.96, 10.33, 15.105], [9.024, 9.705, 22.08], [8.898, 5.655, 18.214], [7.109, 8.066, 19.491], [4.221, 6.105, 18.268], [0.302, 5.959, 15.729], [10.285, 7.141, 17.572], [9.021, 5.895, 23.62], [0.272, 1.79, 23.19], [5.525, 9.708, 22.084], [3.288, 1.279, 19.347], [5.523, 5.899, 23.616], [2.304, 6.183, 16.416], [10.283, 3.571, 15.688], [0.306, 8.15, 15.357], [7.276, 0.322, 21.792], [5.523, 3.086, 23.564], [9.024, 3.082, 23.572], [2.022, 9.711, 22.081], [2.02, 8.338, 23.553], [0.272, 8.298, 21.6], [7.274, 7.044, 23.189], [0.272, 0.325, 21.794], [9.023, 4.454, 22.098], [7.283, 3.045, 21.611], [5.519, 8.34, 23.559], [6.016, 2.446, 17.578], [3.774, 8.299, 21.601], [3.2, 1.596, 11.106], [0.09, 3.122, 19.442], [1.927, 4.006, 19.931], [3.533, 8.99, 17.944], [4.337, 6.945, 16.282], [8.307, 3.715, 17.612], [7.278, 8.294, 21.603], [3.772, 5.572, 21.804], [6.026, 8.026, 17.105], [3.777, 0.325, 21.797], [5.523, 4.46, 22.095], [2.025, 3.085, 23.564], [5.505, 7.006, 20.122], [0.697, 1.622, 18.169], [5.956, 10.246, 15.867], [0.271, 7.046, 23.186], [3.193, 0.656, 16.741], [2.388, 5.1, 18.263], [9.022, 0.639, 23.61], [7.016, 6.16, 18.451], [7.275, 5.571, 21.803], [2.02, 4.458, 22.093], [3.775, 3.047, 21.608], [1.892, 10.303, 14.631], [7.988, 5.741, 14.02], [1.819, 2.437, 15.68], [10.018, 8.498, 16.69], [5.649, 5.753, 19.171], [5.284, 0.356, 18.285], [8.51, 9.122, 16.628], [4.203, 3.641, 12.406], [5.79, 1.589, 12.127], [4.107, 1.86, 14.687], [7.277, 8.612, 13.223], [5.712, 4.374, 19.918], [5.298, 5.436, 15.418], [7.611, 3.479, 15.074], [7.233, 10.066, 18.524], [5.347, 3.3, 15.703], [7.123, 8.068, 14.671], [9.267, 9.562, 19.916], [4.154, 2.004, 20.383], [8.507, 1.109, 12.376]]}, "structure_after_r2SCAN": {"cell_angstrom": [10.5, 10.5, 29.0], "elements": "O O O O O Si Si O Si Si Si Si O O O O O O Si O O O Si O Si Si O Si Si O O O O O O Si O O O O Si O O O O Si Si Si O O O Si Si Si O O O O O O O Si O O O Si O O Si Si O O Hf Hf O Hf Hf O Hf O O O O O Hf O O O O Hf O O Hf Hf Hf Hf Hf O Hf O O Hf Hf O O O O O O O O Hf O O Hf O Hf O O O O O Hf O O Hf O O O O O Hf O O O O Hf O Hf O O O Hf O O Ce Ce Be Be Ce O O O O Be O O O O Ce O O Be O", "tags": "11100010101011010011110001001100010111001110101101010011110111000111000021212112221112111112212111112221211122222222222121111112212221112112122211111111111111111111", "positions_angstrom": [[7.292, 0.392, 10.2], [0.879, 8.101, 9.26], [7.547, 5.162, 11.686], [3.056, 2.138, 5.502], [9.836, 2.84, 7.795], [6.588, 8.017, 8.752], [7.796, 6.609, 10.999], [6.633, 6.939, 7.548], [2.508, 8.216, 9.367], [5.746, 5.693, 7.06], [2.645, 4.234, 12.751], [9.728, 3.36, 6.241], [9.599, 9.913, 10.714], [8.93, 1.423, 19.19], [7.892, 8.933, 8.597], [8.984, 6.681, 19.469], [4.562, 0.267, 6.67], [6.863, 2.815, 7.735], [0.835, 8.96, 14.116], [8.112, 7.465, 12.332], [10.041, 9.627, 13.371], [6.54, 7.269, 10.186], [1.737, 2.535, 6.336], [1.404, 1.349, 7.412], [3.181, 6.99, 6.915], [0.129, 6.745, 9.8], [0.522, 5.616, 8.744], [4.098, 9.515, 7.536], [7.002, 0.501, 11.828], [1.728, 8.166, 13.056], [2.936, 9.624, 8.688], [5.341, 8.984, 8.425], [10.031, 4.957, 6.366], [6.597, 9.663, 12.597], [1.696, 6.51, 6.514], [1.57, 2.001, 11.162], [2.972, 7.966, 10.892], [0.42, 4.19, 17.674], [3.284, 7.019, 8.55], [5.412, 4.876, 8.421], [6.957, 8.586, 15.915], [0.707, 1.834, 9.82], [3.953, 8.148, 14.78], [1.871, 3.975, 7.104], [1.63, 3.543, 11.669], [6.883, 3.196, 6.14], [8.671, 2.629, 15.917], [9.826, 0.18, 12.156], [3.531, 8.483, 6.413], [2.032, 3.976, 14.239], [0.426, 2.668, 5.38], [2.101, 7.09, 11.949], [5.512, 3.273, 8.535], [0.095, 1.511, 8.368], [9.038, 6.728, 9.957], [10.083, 5.536, 13.647], [0.8, 6.462, 11.234], [0.696, 1.094, 12.213], [6.562, 4.777, 6.011], [3.07, 3.193, 16.748], [8.759, 1.048, 16.257], [8.556, 10.15, 9.442], [9.449, 0.382, 8.27], [4.343, 6.039, 6.335], [8.344, 2.953, 5.532], [4.562, 2.37, 11.417], [5.285, 2.901, 10.078], [2.883, 5.824, 12.568], [0.892, 5.282, 7.206], [4.426, 1.811, 6.293], [4.299, 2.592, 7.716], [5.72, 2.302, 5.445], [7.308, 1.373, 22.94], [2.129, -0.358, 18.05], [2.056, 0.23, 23.359], [0.237, 7.701, 19.227], [3.808, 1.38, 22.939], [5.661, 1.323, 19.8], [9.153, -0.108, 17.891], [2.052, 5.483, 23.367], [0.305, 2.633, 21.361], [9.056, 7.923, 23.308], [8.884, 5.474, 15.85], [9.029, 3.936, 19.684], [3.756, 7.417, 19.368], [5.56, 0.229, 23.362], [1.938, 6.388, 19.255], [5.319, 8.984, 19.686], [1.992, 8.976, 19.714], [7.144, 2.615, 19.166], [0.324, 9.116, 17.555], [0.303, 5.158, 21.552], [3.803, 6.633, 22.937], [4.053, 10.103, 14.847], [9.056, 9.291, 21.83], [8.932, 5.259, 17.959], [7.119, 7.674, 19.206], [4.238, 5.692, 18.075], [0.391, 5.562, 15.437], [10.341, 6.714, 17.34], [9.053, 5.481, 23.37], [0.305, 1.376, 22.94], [5.557, 9.294, 21.834], [3.284, 0.831, 19.117], [5.555, 5.485, 23.366], [2.309, 5.909, 16.253], [10.188, 3.077, 15.376], [0.307, 7.813, 15.153], [7.308, -0.092, 21.542], [5.555, 2.671, 23.314], [9.056, 2.668, 23.322], [2.055, 9.297, 21.831], [2.052, 7.924, 23.303], [0.304, 7.884, 21.35], [7.306, 6.63, 22.939], [0.304, -0.089, 21.544], [9.055, 4.04, 21.847], [7.315, 2.631, 21.361], [5.552, 7.926, 23.309], [5.995, 2.115, 17.351], [3.806, 7.885, 21.351], [3.157, 1.555, 11.092], [0.13, 2.703, 19.175], [1.96, 3.586, 19.676], [3.453, 8.382, 17.624], [4.183, 6.809, 16.178], [8.303, 3.331, 17.377], [7.31, 7.88, 21.352], [3.804, 5.157, 21.554], [6.018, 7.796, 17.011], [3.809, -0.089, 21.546], [5.555, 4.045, 21.844], [2.057, 2.671, 23.314], [5.564, 6.593, 19.882], [0.753, 1.201, 17.857], [5.988, 9.952, 15.644], [0.304, 6.632, 22.936], [3.442, 0.228, 16.594], [2.391, 4.73, 18.061], [9.054, 0.224, 23.36], [7.046, 5.78, 18.143], [7.307, 5.157, 21.553], [2.052, 4.044, 21.843], [3.807, 2.633, 21.357], [1.787, 10.145, 14.733], [8.025, 5.472, 13.819], [1.753, 2.095, 15.464], [10.039, 8.071, 16.506], [5.697, 5.365, 18.908], [5.327, 0.001, 18.064], [8.525, 8.712, 16.454], [4.125, 3.559, 12.462], [5.731, 1.492, 12.118], [3.809, 1.661, 14.511], [7.24, 8.417, 13.134], [5.777, 3.993, 19.661], [5.173, 5.201, 15.345], [7.482, 3.168, 14.898], [7.282, 9.743, 18.327], [5.235, 3.145, 15.624], [7.042, 7.748, 14.527], [9.321, 9.174, 19.67], [4.147, 1.581, 20.143], [8.459, 1.034, 12.415]]}, "run_times": ["melt and quench of 2 cells with the learned potential PET-MAD, 64 runs (164 atoms): 2,115 to 5,025 s each on 4 vCPUs (AMD EPYC, Intel Xeon).", "r²SCAN relaxation, 128 runs (164 atoms): 393 to 2,494 s each on 16 vCPUs (AMD EPYC, Intel Xeon).", "HSE06 single point, 4 runs (164 atoms): 397 to 763 s each on 16 vCPUs (AMD EPYC)."]}